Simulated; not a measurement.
{"series": "elimination from an adsorbed fragment, as the site changes (reaction: SiCl₃* + H* → SiCl₂* + HCl(g); crystal: Ge; face: (001)-2×1; cover of the other sites: H)", "what_changes": "the site", "about": "These values are gathered from the members' own records, and the series may have further members that aren't given here. A pair of members is compared in the methods that have both. The methods disagree on it if two put it in opposite orders, each by more than any stated margin, and it's otherwise too close to tell if one is within that margin. Signs are counted likewise. A percentage is null where the mean size is within the margin. Agreement between methods doesn't show that they're right.", "quantities": [{"quantity": "the barrier from the lowest earlier minimum on the surface to the saddle, in eV", "methods_and_checks": ["Plane-wave PAW DFT on slabs in the DFT code, with no zero-point terms. A learned potential proposed the structures, r²SCAN+rVV10 converged them, and any other method is a single point on those. This sort of step hasn't been checked against measurements. Where 17 of our saddles' energies from the gas were set against experiments, mostly for small molecules on silicon and metals, r²SCAN+rVV10 was off by 0.38 eV on average (70% of their mean size), and too low in 16. On the same structures the error was 0.30 eV (55%) in rev-vdW-DF2, 0.28 eV (51%) in RPBE. RPBE has no dispersion term, so can put a state that dispersion binds, as it does a large adsorbed molecule, far too high. The methods' agreement is therefore also counted without it. A value “on a cluster” is a hybrid's on the slab, corrected to the named method on a cluster that is cut from it, and so isn't independent of that hybrid's."], "members": [{"member": "at neighbouring atoms of two dimers in one row (Ge–SiCl₃ and Ge–H)", "r²SCAN+rVV10": 2.83, "HSE06-D3(BJ)": 2.9, "rev-vdW-DF2": 2.43, "RPBE": 2.41, "ωB97M-V on a cluster": 3.27}, {"member": "at the two atoms of one dimer (Ge–SiCl₃ and Ge–H)", "r²SCAN+rVV10": 2.8, "CCSD(T) on a cluster": 3.12, "HSE06-D3(BJ)": 2.78, "rev-vdW-DF2": 2.4, "RPBE": 2.25, "ωB97M-V": 3.12}], "agreement": {"margin": 0.03, "all methods but RPBE and ωB97M-V on a cluster and CCSD(T) on a cluster": {"on_each_member's_sign": {"agree": 2, "disagree": 0}, "on_each_pair's_order": {"agree": 0, "disagree": 0, "too_close_to_tell": 1}}, "all methods": {"on_each_member's_sign": {"agree": 2, "disagree": 0}, "on_each_pair's_order": {"agree": 0, "disagree": 0, "too_close_to_tell": 1}}, "HSE06-D3(BJ) against r²SCAN+rVV10": {"on_each_member's_sign": {"agree": 2, "disagree": 0}, "on_each_pair's_order": {"agree": 0, "disagree": 0, "too_close_to_tell": 1}, "mean_difference": 0.025, "mean_absolute_difference_as_percent_of_the_mean_size": 1.6, "mean_absolute_difference_in_changes_between_members_as_percent_of_their_mean_size": 300.0}, "rev-vdW-DF2 against r²SCAN+rVV10": {"on_each_member's_sign": {"agree": 2, "disagree": 0}, "on_each_pair's_order": {"agree": 0, "disagree": 0, "too_close_to_tell": 1}, "mean_difference": -0.4, "mean_absolute_difference_as_percent_of_the_mean_size": 14.2, "mean_absolute_difference_in_changes_between_members_as_percent_of_their_mean_size": 0.0}, "RPBE against r²SCAN+rVV10": {"on_each_member's_sign": {"agree": 2, "disagree": 0}, "on_each_pair's_order": {"agree": 0, "disagree": 0, "too_close_to_tell": 1}, "mean_difference": -0.485, "mean_absolute_difference_as_percent_of_the_mean_size": 17.2, "mean_absolute_difference_in_changes_between_members_as_percent_of_their_mean_size": 433.3}}}, {"quantity": "the largest rise on the whole way from the reactants to the products, any desorption included, in eV", "methods_and_checks": ["Plane-wave PAW DFT on slabs in the DFT code, with no zero-point terms. A learned potential proposed the structures, r²SCAN+rVV10 converged them, and any other method is a single point on those. This sort of step hasn't been checked against measurements. Where 17 of our saddles' energies from the gas were set against experiments, mostly for small molecules on silicon and metals, r²SCAN+rVV10 was off by 0.38 eV on average (70% of their mean size), and too low in 16. On the same structures the error was 0.30 eV (55%) in rev-vdW-DF2, 0.28 eV (51%) in RPBE. RPBE has no dispersion term, so can put a state that dispersion binds, as it does a large adsorbed molecule, far too high. The methods' agreement is therefore also counted without it. A value “on a cluster” is a hybrid's on the slab, corrected to the named method on a cluster that is cut from it, and so isn't independent of that hybrid's."], "members": [{"member": "at neighbouring atoms of two dimers in one row (Ge–SiCl₃ and Ge–H)", "r²SCAN+rVV10": 2.83, "HSE06-D3(BJ)": 2.9, "rev-vdW-DF2": 2.43, "RPBE": 2.41, "ωB97M-V on a cluster": 3.27}, {"member": "at the two atoms of one dimer (Ge–SiCl₃ and Ge–H)", "r²SCAN+rVV10": 2.8, "CCSD(T) on a cluster": 3.12, "HSE06-D3(BJ)": 2.78, "rev-vdW-DF2": 2.4, "RPBE": 2.25, "ωB97M-V": 3.12}], "agreement": {"margin": 0.03, "all methods but RPBE and ωB97M-V on a cluster and CCSD(T) on a cluster": {"on_each_member's_sign": {"agree": 2, "disagree": 0}, "on_each_pair's_order": {"agree": 0, "disagree": 0, "too_close_to_tell": 1}}, "all methods": {"on_each_member's_sign": {"agree": 2, "disagree": 0}, "on_each_pair's_order": {"agree": 0, "disagree": 0, "too_close_to_tell": 1}}, "HSE06-D3(BJ) against r²SCAN+rVV10": {"on_each_member's_sign": {"agree": 2, "disagree": 0}, "on_each_pair's_order": {"agree": 0, "disagree": 0, "too_close_to_tell": 1}, "mean_difference": 0.025, "mean_absolute_difference_as_percent_of_the_mean_size": 1.6, "mean_absolute_difference_in_changes_between_members_as_percent_of_their_mean_size": 300.0}, "rev-vdW-DF2 against r²SCAN+rVV10": {"on_each_member's_sign": {"agree": 2, "disagree": 0}, "on_each_pair's_order": {"agree": 0, "disagree": 0, "too_close_to_tell": 1}, "mean_difference": -0.4, "mean_absolute_difference_as_percent_of_the_mean_size": 14.2, "mean_absolute_difference_in_changes_between_members_as_percent_of_their_mean_size": 0.0}, "RPBE against r²SCAN+rVV10": {"on_each_member's_sign": {"agree": 2, "disagree": 0}, "on_each_pair's_order": {"agree": 0, "disagree": 0, "too_close_to_tell": 1}, "mean_difference": -0.485, "mean_absolute_difference_as_percent_of_the_mean_size": 17.2, "mean_absolute_difference_in_changes_between_members_as_percent_of_their_mean_size": 433.3}}}, {"quantity": "the reaction energy, in eV", "methods_and_checks": ["Plane-wave PAW DFT on slabs in the DFT code, with no zero-point terms. A learned potential proposed the structures, r²SCAN+rVV10 converged them, and any other method is a single point on those. This sort of step hasn't been checked against measurements. Where 17 of our saddles' energies from the gas were set against experiments, mostly for small molecules on silicon and metals, r²SCAN+rVV10 was off by 0.38 eV on average (70% of their mean size), and too low in 16. On the same structures the error was 0.30 eV (55%) in rev-vdW-DF2, 0.28 eV (51%) in RPBE. RPBE has no dispersion term, so can put a state that dispersion binds, as it does a large adsorbed molecule, far too high. The methods' agreement is therefore also counted without it. A value “on a cluster” is a hybrid's on the slab, corrected to the named method on a cluster that is cut from it, and so isn't independent of that hybrid's."], "members": [{"member": "at neighbouring atoms of two dimers in one row (Ge–SiCl₃ and Ge–H)", "r²SCAN+rVV10": 1.92, "HSE06-D3(BJ)": 1.92, "rev-vdW-DF2": 1.63, "RPBE": 1.28, "ωB97M-V on a cluster": 2.08}, {"member": "at the two atoms of one dimer (Ge–SiCl₃ and Ge–H)", "r²SCAN+rVV10": 2.13, "CCSD(T) on a cluster": 2.21, "HSE06-D3(BJ)": 2.17, "rev-vdW-DF2": 1.94, "RPBE": 1.56, "ωB97M-V": 2.36}], "agreement": {"margin": 0.03, "all methods but RPBE and ωB97M-V on a cluster and CCSD(T) on a cluster": {"on_each_member's_sign": {"agree": 2, "disagree": 0}, "on_each_pair's_order": {"agree": 1, "disagree": 0}}, "all methods": {"on_each_member's_sign": {"agree": 2, "disagree": 0}, "on_each_pair's_order": {"agree": 1, "disagree": 0}}, "HSE06-D3(BJ) against r²SCAN+rVV10": {"on_each_member's_sign": {"agree": 2, "disagree": 0}, "on_each_pair's_order": {"agree": 1, "disagree": 0}, "mean_difference": 0.02, "mean_absolute_difference_as_percent_of_the_mean_size": 1.0, "mean_absolute_difference_in_changes_between_members_as_percent_of_their_mean_size": 19.0}, "rev-vdW-DF2 against r²SCAN+rVV10": {"on_each_member's_sign": {"agree": 2, "disagree": 0}, "on_each_pair's_order": {"agree": 1, "disagree": 0}, "mean_difference": -0.24, "mean_absolute_difference_as_percent_of_the_mean_size": 11.9, "mean_absolute_difference_in_changes_between_members_as_percent_of_their_mean_size": 47.6}, "RPBE against r²SCAN+rVV10": {"on_each_member's_sign": {"agree": 2, "disagree": 0}, "on_each_pair's_order": {"agree": 1, "disagree": 0}, "mean_difference": -0.605, "mean_absolute_difference_as_percent_of_the_mean_size": 29.9, "mean_absolute_difference_in_changes_between_members_as_percent_of_their_mean_size": 33.3}}}]}